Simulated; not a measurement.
{"film": "Co", "face": "Co(0001)", "precursor": "Co2(CO)8", "co_reactants": ["CH3CH(CH3)OH"], "about": "A calculated cycle of thermal atomic layer deposition (ALD), in growth on one face of the film itself, so it says nothing of nucleation on another material. Its values are calculated, and use a measurement only where they say so. The precursor and the process may never have been tried, and volatility wasn't calculated. * marks an adsorbed species, (g) a gas and (s) a solid. Formulas show which atoms are joined, and no multiple bonds.", "caveat": "In rev-vdW-DF2's tests of this slab with Cl, CO and an adatom, a finer k-mesh than the energies' moved an energy of adsorption by up to 0.02 eV (1.2%), a wider cell (where the site was the same) by 0.01 eV (0.7%), and more held layers by 0.02 eV (0.9%), where the percentages are of those energies' mean size. r²SCAN+rVV10 makes the clean slab a stronger magnet than rev-vdW-DF2 does (1.80 μB an atom against 1.67), and can stand apart on it: counted from CH₄ and H₂, it puts a C atom 0.67 eV higher, against at most 0.13 on the pure metals without spin.", "series": ["Thermal ALD on Co(0001) with CH3CH(CH3)OH, in which the metal's precursor changes", "Thermal ALD on Co(0001) from Co2(CO)8, in which the co-reactant changes", "Thermal ALD from Co2(CO)8 and CH3CH(CH3)OH, in which the film or its face changes"], "conditions": "Co2(CO)8 at 10 Pa for 2 s, then CH3CH(CH3)OH at 100 Pa for 10 s, each followed by 5 s in vacuum. Single Co(CO)4 units are in equilibrium with larger molecules, which are taken to land as such units with no barrier.", "method": {"slab": "The slab was cut from the crystal at rev-vdW-DF2's lattice (a = 2.478, c = 4.003 Å), and is 6.0 Å thick, with its lowest 50% of atoms held. It's a magnet in rev-vdW-DF2, with up to 1.7 μB on an atom, and the learned potentials that proposed its structures take no spin.", "dft": "Plane-wave PAW DFT in our DFT code. Each adsorbed fragment and each step was calculated alone on a slab about 11 to 14 Å wide. Learned potentials proposed poses and paths, and rev-vdW-DF2 gave the structures and the adsorbates' harmonic vibrations. r²SCAN+rVV10, optB88-vdW and RPBE are single points on those. optB88-vdW is close kin to rev-vdW-DF2, so their agreement shows little. RPBE has no dispersion, and can leave a molecule unbound on those structures, which acts as a false barrier to its landing, so its kinetics means little for bulky precursors.", "network": "The steps were listed by rule: the loss of each ligand, the scissions of small fragments, chosen transfers of H and of ligands, and the ways to volatile products. A step outside that list may be faster. A metal complex or silane that any of our cycles doses is taken only in the pose in which it lands, even where a step makes it on the face. Some have a form that is lower by 0.2 to about 2 eV, so such a step can be far too slow. A larger ligand breaks down only by the one or two routes that a rough search with the learned potential PET-MAD found easiest, and takes H in one order. That choice matters: for one Ru precursor, adding other cycles' carbon fragments cut the growth 7 to 600 times, and the precursor's own deposition thousands of times.", "rates": "Harmonic transition-state theory, on the adsorbates' own modes less a saddle's lowest, with those under 50 cm⁻¹ raised to that, and ideal gases with their full entropy. There's no tunnelling, and equivalent paths count once. Diffusion and a molecule's landing in its adsorbed state are assumed to have no barrier. An atom joins or leaves a solid, with no barrier, as a bare adatom. On a flat face a lone one usually lies well above the solid, so the last ligand may leave more easily at a real step or island. A metal atom can also do so with one of the face's O, as at a kink, and in a further run with one halogen. Either can give etching, which may or may not be real. Where DFT's layers of a compound film's own elements, or of Al or Zn, gather into islands, atoms also pass straight between those and the solids, which can speed etching as well as growth, though a step's values are a lone adatom's. Other atoms first have to leave theirs.", "simulation": "Our own mean-field rate equations, with 15 sites a nm² and nothing fitted to measurements, ran from the clean face for up to 100 cycles. Residues can go on building up for thousands, so even a growth that isn't marked as still changing may later fall, or stop. By-products never return, one with a metal, Si or B but no C or H leaves no faster than its vapour pressure in that functional allows (where it isn't also a reactant, and the calculated solids and 100 Pa of O2 can make it up; RPBE's is often many powers of ten above the others', and can give false etching), and the face keeps its structure. In a cycle, residues stay on top and block the face, and a solid that their chemical potentials favour is only noted. The precursor was also run by itself, on the steps that all its cycles on this face share, and once more with its metal's carbides, nitrides, oxides and phosphides free to grow and one atomic layer of the film within reach. Any carbon of its own can also become graphite, with no barrier, in a third such run, and in no other. In those three its own O, and its N except on a nitride, are crowded as its other fragments are. No other solid has a surface of its own, so the model can miss the growth of an oxide that ends a real window. The cycles ended sooner only where they repeated exactly, or were very slow to integrate. Any others are marked as still changing if their deposit varied by over 5% plus 0.005 atoms a nm² in the last 30, unless they swing. A swing's mean can depend on the time steps. Bare foreign adatoms that are under 1e-20 a site name no solid, unless the face also holds islands of them, or bare carbon chains.", "crowding": "A fragment's binding weakens as in DFT's layers of it, or of one with the same two or more atoms other than H, and steeply beyond the densest, which a small cell can make too sharp for a large ligand. Any other, and NH3, is raised by the layer's spreading pressure times its van der Waals footprint, and if it's volatile by at most its binding. Any attraction in DFT's layers is left out, unless single atoms gather into islands. A gas with a calculated vapour pressure counts as volatile above 1e-4 Pa, a sharp switch that can itself start or stop the growth. Only this cycle's own layers lend their curves, so another cycle on this face may crowd the same fragment differently. A molecule that may lie on top of the layer takes almost no room, so one that evaporates slowly can pile up past a layer. A metal complex's saddle is raised as its reactants are, and any other by the mean of its two sides. There are no hydrogen bonds between unlike species, so NH3 and H2O are hindered too much. In 5678 of our rev-vdW-DF2 calculations of a fragment or a saddle in a layer of another, made after this rule was chosen, the mean rise was 0.52 eV, and 0.80 eV by this rule, whose mean error was 0.50 eV (77% of the rises' mean size). 40% of those layers were of O, CO, Cl or F, and 75% on pure metals. A full layer can jam, since a step's products need their whole size in it, which can give a false lack of growth. Growth can be very sensitive to those sizes: making one residue 7% smaller cut one cycle's a hundredfold, and giving fragments that differ only in H their own sizes, in place of one, moved some onsets by over 200 K, in several functionals alike. The model also assumes that H crowds only H, that bare metal atoms crowd only each other, that a co-reactant's own O, N, halogen, Si, B, Al or Zn species crowd only each other (but for O beside a halide or oxide precursor), and that all the rest crowd each other. In DFT's layers those groups do crowd each other. The assumption stands in for a real layer's defects and for reactions on top of it, so the groups' amounts can add up to more than a real face holds. One further run has a single group. Where a layer was calculated in two cells, and its lone fragment binds more strongly in the wider one than in the narrower, that gain is left out, as is any smaller repulsion."}, "checks_against_measurements": ["This model missed our pass mark against published processes (70% of each outcome right, and temperatures within 50 K, better than guessing their median and 75% in order). So did an earlier version, whose cases guided its changes. It ran at its own doses, on flat faces, and is fitted to no case, but wasn't built blind to any. Growth counted, self-limited or not, at any temperature that the paper tried, unless one foreign solid stayed favoured. The figures are rev-vdW-DF2's. Its new cases are too few for a pass. Of 6 processes that grew the metal, it grew it in 3, but all of those are just old cases with one more dose. In 6 that grew an oxide or a nitride, it grew no metal, but nothing else either. For 7 precursors, its temperatures of decomposition were a mean 219 K from the published ones (42% of the absolute temperature; +162 K with its sign), or 120 K (23%; +40 K) if their carbon can become graphite, against 85 K for guessing their median. Many of the published ones are only upper bounds, and one is disputed. On the old cases, which are no test of the changes, it grew the metal in 19 of the 24 that did (RPBE in 4, and rev-vdW-DF2 in 2 if every adsorbate crowds every other), and wrongly in 3 of the 11 that didn't. It was off by 78 K (16%; +58 K) in 18 lowest reported temperatures of growth, against 47 K for guessing, and by 267 K (50%; +255 K) in 8 of decomposition, or 126 K (24%; +37 K) with graphite, against 86 K. Temperatures outside 50 to 650 °C count as those ends, and without graphite 9 of the 15 precursors didn't decompose below 650 °C. Most of the processes that grew the metal burn the ligands of Ru, Rh or Ir, and none confirms the model's growth from a chloride, or of a silicide or an aluminide.", "The model also missed our pass mark on published processes for Co, Cu, Ni, Pt, W and four nitrides, with no silicide or aluminide among them. They were listed beforehand, but the model was then changed after runs on closely related cycles, and a few weren't calculated. In rev-vdW-DF2 it grew the metal in 13 of 15 that did (7 if every adsorbate crowds every other, and 4 in RPBE), though two of those were only a Cu precursor's own decomposition. The count stayed at 13 until more of nitrogen's steps were added, which made it 14, but that came after these results had been seen, so the gain is no test. It grew the metal in just 2 of 12 more that had been set aside as poorer tests. It grew a conducting nitride in 2 of 10 that did, and only from 450 °C. Of 28 that gave an oxide, another nitride or nothing, it wrongly grew the conductor in 11 (4 with that crowding), and nothing in 14. With O₂ or O₃ as the only co-reactant, all 12 processes of Co, Cu, Ni and W really gave oxides, but it gave the metal in 7. It was off by a mean 122 K (23% of the absolute temperature; +89 K with its sign) in 11 lowest reported temperatures of growth, most of all on the nitrides, against 79 K for guessing their median. In 11 temperatures of decomposition, many only bounds and none on Cu or Ni, it was off by 264 K (51%; +264 K), or 135 K (26%; +84 K) with graphite, against 66 K. Those figures count as 650 °C the 2 that didn't grow below that, and the 7 that didn't decompose (1 with graphite).", "Against the tabulated enthalpies of 26 whole reactions of 12 precursors (halides, carbonyls and RuO₄), for each molecule of precursor, the mean absolute error was 1.57 eV (47% of the mean size) in rev-vdW-DF2, 1.59 (47%) in r²SCAN+rVV10, 1.94 (57%) in optB88-vdW and 1.76 (52%) in RPBE. Every one was too far uphill in every method, so the methods' spread doesn't show this error. VASP repeated three of them in all but RPBE, and was a further 0.05 to 0.36 eV uphill (2% to 13% of the error). In rev-vdW-DF2, 93 differences between them of over 0.3 eV (5.1 on average) were 15% off, and 95% had the right sign. So rev-vdW-DF2 missed our pass mark (0.5 eV and 15%). For 3 that burn two precursors' ligands, the mean absolute error was 5.53 eV (8.9% of the mean size) in rev-vdW-DF2, 4.46 (7.1%) in r²SCAN+rVV10, 5.67 (9.1%) in optB88-vdW and 4.88 (7.8%) in RPBE. So rev-vdW-DF2 missed our pass mark (the same).", "Against 15 barriers of small molecules on Ru, Rh, Ir and NiAl, derived from measurements (three are those of functionals that match molecular beams, one of them RPBE), the mean absolute error was 0.41 eV (46% of the mean size) in rev-vdW-DF2, 0.50 (55%) in r²SCAN+rVV10, 0.35 (39%) in optB88-vdW and 0.16 (18%) in RPBE. On average rev-vdW-DF2 put the 7 from the gas 0.56 eV (77%) too low, the 5 splittings on the surface 0.29 eV (31%) too low and the 3 recombinations 0.28 eV (22%) too high. In rev-vdW-DF2, 29 differences between them of over 0.2 eV (0.87 on average) were 58% off, and 86% had the right sign. So rev-vdW-DF2 missed our pass mark (0.2 eV and 25%, with differences under 50% off and 85% right in sign). RPBE met it. Trends between faces are barely tested. No measured case had a halogen, a precursor or a large ligand, or was on Mo or a silicide.", "Against 9 binding energies of H, O and small molecules on Ru, Rh and Ir, derived from measurements, the mean absolute error was 0.33 eV (29% of the mean size) in rev-vdW-DF2, 0.49 (43%) in r²SCAN+rVV10, 0.33 (29%) in optB88-vdW and 0.29 (25%) in RPBE. In rev-vdW-DF2, all of them were too strong. RPBE's error is mostly that of NH₃ and two alkanes, which it binds too weakly or not at all. In rev-vdW-DF2, 7 differences between them of over 0.2 eV (0.61 on average) were 25% off, and 100% had the right sign. So rev-vdW-DF2 missed our pass mark (0.2 eV and 25%, with differences under 50% off and 85% right in sign). Trends between faces are barely tested. No measured case had a halogen, a precursor or a large ligand, or was on Mo or a compound."], "this_network": {"fragments": 52, "steps": {"with a saddle": 72, "with no saddle on their lowest proposed path": 2, "with an estimated top": 1}, "layers": 10}, "how_steps_are_given": "Each functional's list is the reaction energy and the barrier (electronic, in eV), and log10 of the rate constant per second at 200, 300 and 400 °C. All are for the bare face, and count from reactants that lie apart, so crowding changes them. A rate is the constant times each reactant's coverage, and a landing's is for one site at its dose's pressure. The bonds and the prefactor are rev-vdW-DF2's, and the prefactor goes with the electronic barrier at 300 °C. The lists of fastest steps rank only scissions, chosen transfers and desorption, and not additions or most other reverse steps, which may be faster.", "cycle": {"simulation": "rev-vdW-DF2's at 50 °C", "outcome": "unlimited growth, with solid C favoured", "its last cycle's balance for each Co atom, to two figures, without traces but with side reactions, which an endless supply of gas can make huge": "0.5 Co2(CO)8(g) → Co(s) + 4 CO(g)", "route": "One closed route along that cycle's net flows, for one unit of Co. Others run beside it, so its net reaction needn't be the balance. On balance this route takes up no CH3CH(CH3)OH.", "net": {"reaction": "1/2 Co2(CO)8(g) → Co(s) + 4 CO(g)", "electronic energy, and free energy at 200, 300 and 400 °C with each gas at 1 bar, in eV": {"rev-vdW-DF2": [3.22, 0.56, 0.05, -0.44], "r²SCAN+rVV10": [3.19, 0.53, 0.03, -0.47], "optB88-vdW": [3.13, 0.47, -0.04, -0.53], "RPBE": [2.66, 0.0, -0.51, -1.01]}, "agreement": "The functionals disagree on the sign at 300 °C, where they differ by up to 0.56 eV, or 356% of its mean size.", "by_other_methods": {"about": "Enthalpy at 298 K, partly from measurement. The gases and the solid's free atoms are in each method, in Gaussians, with rev-vdW-DF2's vibrations. The atoms condense by their elements' measured enthalpies of sublimation (CRC Handbook, 2000), and a compound forms from its elements in rev-vdW-DF2. It has no spin–orbit coupling, whose lowering of a heavy atom would put deposition further downhill. No rate or simulation uses it. Against the tabulated enthalpies of 12 reductions of gaseous halides and oxides by H₂, the mean absolute error was 0.46 eV (20% of the mean size) in ωB97M-V, 0.55 (23%) in ωB97M(2) and 0.35 (15%) in CCSD(T). So ωB97M-V missed our pass mark (0.5 eV and 15%). On the 26 reactions by which the slabs' methods were checked, the mean absolute error was 0.72 eV (21% of the mean size) in ωB97M-V, 0.85 (25%) in ωB97M(2) and 0.32 (9.4%) in CCSD(T). On the 3 that burn ligands, the mean absolute error was 1.68 eV (2.7% of the mean size) in ωB97M-V, 1.68 (2.7%) in ωB97M(2) and 0.32 (2.1%) in CCSD(T) (on the 1 that gave a value). No scored case had Rh or Ir. The double hybrid ωB97M(2) can break down on Ni and Co complexes: it gives 4.0 eV for Ni(CO)4 → Ni + 4 CO, over twice CCSD(T)'s 1.9. No scored case had Co.", "enthalpy_at_25_°C_eV": {"ωB97M-V": 0.33, "ωB97M(2)": 4.22}}}, "doses": [{"dose": "Co2(CO)8", "sum": "1/2 Co2(CO)8(g) → Co(s) + 4 CO(g)", "steps": [{"step": "Co2(CO)8(g) → 2 Co(CO)4*", "times": "1/2", "rev-vdW-DF2": [-5.56, 0.0, 3.6, 2.5, 0.4], "r²SCAN+rVV10": [-5.48, 0.0, 2.9, 0.5, -1.3], "optB88-vdW": [-5.08, 0.0, 3.5, 2.0, -0.1], "RPBE": [-1.24, 0.0, -2.9, -4.4, -5.5]}, {"step": "Co(CO)4* → Co(CO)3* + CO*", "note": "In DFT further bonds parted beyond its top.", "rev-vdW-DF2": [-0.08, 10.7, 11.2, 11.5], "r²SCAN+rVV10": [-0.14, 0.13, 11.9, 12.2, 12.3], "optB88-vdW": [-0.14, 0.21, 11.0, 11.4, 11.7], "RPBE": [-0.46, 0.06, 12.6, 12.8, 12.9], "bonds_at_the_saddle": "Co–O 2.48 Å", "log10_prefactor": 13.3}, {"step": "Co(CO)3* → Co(CO)2* + CO*", "rev-vdW-DF2": [-0.14, 0.1, 11.4, 11.6, 11.7], "r²SCAN+rVV10": [0.16, 0.31, 9.2, 9.8, 10.2], "optB88-vdW": [-0.13, 0.18, 10.6, 10.9, 11.1], "RPBE": [-0.21, 0.3, 9.3, 9.9, 10.2], "bonds_at_the_saddle": "Co–O 2.38 Å", "log10_prefactor": 12.5}, {"step": "Co(CO)2* → Co(CO)* + CO*", "rev-vdW-DF2": [0.17, 0.28, 10.3, 10.8, 11.2], "r²SCAN+rVV10": [0.16, 0.21, 11.1, 11.4, 11.7], "optB88-vdW": [0.18, 0.29, 10.2, 10.7, 11.1], "RPBE": [0.16, 0.26, 10.4, 10.9, 11.3], "bonds_at_the_saddle": "Co–O 3.15 Å", "log10_prefactor": 13.2}, {"step": "Co(CO)* → Co* + CO*", "rev-vdW-DF2": [-0.07, 0.08, 11.8, 12.0, 12.1], "r²SCAN+rVV10": [-0.07, 0.04, 12.2, 12.3, 12.4], "optB88-vdW": [-0.1, 0.05, 12.1, 12.2, 12.3], "RPBE": [-0.18, 0.0, 13.0, 12.9, 12.9], "bonds_at_the_saddle": "Co–O 2.92 Å", "log10_prefactor": 12.7}, {"step": "CO* → CO(g)", "times": "4", "rev-vdW-DF2": [1.79, 1.79, -2.8, 0.4, 2.6], "r²SCAN+rVV10": [1.69, 1.69, -1.8, 1.2, 3.3], "optB88-vdW": [1.71, 1.71, -2.0, 1.0, 3.2], "RPBE": [1.22, 1.22, 3.2, 5.3, 6.8], "log10_prefactor": 16.1}, {"step": "Co* → Co(s)", "reaction_energy_eV": {"rev-vdW-DF2": -1.03, "r²SCAN+rVV10": -0.95, "optB88-vdW": -0.98, "RPBE": -0.94}}]}]}, "competing_reactions": {"fastest_steps_of_each_reactant_and_ligand": {"Co(CO)4*": [{"step": "Co(CO)4* → Co(CO)3* + CO*", "values": "as above"}, {"step": "Co(CO)4* → Co(CO)4(g)", "rev-vdW-DF2": [3.64, 3.64, -18.9, -12.1, -7.3], "r²SCAN+rVV10": [3.48, 3.48, -17.2, -10.7, -6.2], "optB88-vdW": [3.37, 3.37, -16.0, -9.7, -5.3], "RPBE": [1.08, 1.08, 8.4, 10.4, 11.8], "log10_prefactor": 19.9}], "CH3CH(CH3)OH*": [{"step": "CH3CH(CH3)OH* → CH3CH(CH3)OH(g)", "rev-vdW-DF2": [0.7, 0.7, 9.6, 10.7, 11.5], "r²SCAN+rVV10": [0.85, 0.85, 8.1, 9.5, 10.4], "optB88-vdW": [0.78, 0.78, 8.8, 10.1, 10.9], "RPBE": [-0.08, 0.0, 13.0, 13.1, 13.1], "log10_prefactor": 16.9}, {"step": "CH3CH(CH3)OH* → CH3CH(CH3)O* + H*", "rev-vdW-DF2": [-0.89, 0.73, 6.9, 8.0, 8.7], "r²SCAN+rVV10": [-1.15, 0.71, 7.1, 8.1, 8.9], "optB88-vdW": [-0.87, 0.78, 6.4, 7.6, 8.4], "RPBE": [-0.53, 0.96, 4.5, 6.0, 7.0], "bonds_at_the_saddle": "O–H 1.26 Å", "log10_prefactor": 14.4}, {"step": "CH3CH(CH3)OH* → CH3CH(CH2)OH* + H*", "rev-vdW-DF2": [0.11, 0.86, 4.4, 5.7, 6.7], "r²SCAN+rVV10": [0.01, 0.95, 3.4, 4.9, 6.0], "optB88-vdW": [0.23, 0.96, 3.3, 4.8, 5.9], "RPBE": [0.54, 1.17, 1.0, 3.0, 4.3], "bonds_at_the_saddle": "C–H 1.54 Å", "log10_prefactor": 13.2}], "CO*": [{"step": "CO* → CO(g)", "values": "as above"}, {"step": "CO* → C* + O*", "rev-vdW-DF2": [0.54, 2.28, -11.9, -7.7, -4.8], "r²SCAN+rVV10": [0.79, 2.39, -13.0, -8.7, -5.6], "optB88-vdW": [0.55, 2.31, -12.1, -7.9, -5.0], "RPBE": [0.97, 2.62, -15.5, -10.7, -7.3], "bonds_at_the_saddle": "C–O 1.80 Å", "log10_prefactor": 12.4}]}, "the_precursor_alone": {"about": "One dose and purge of the precursor on the clean face at 400 °C, in rev-vdW-DF2's simulation.", "gases_given_off_less_taken_up_per_nm2": {"CO(g)": 620000, "Co(CO)4(g)": -160000, "Co2(CO)8(g)": -81}, "left_on_each_nm2": {}, "one_of_its_routes": "Co(CO)4(g) → Co(s) + 4 CO(g)", "steps": [{"step": "Co(CO)4(g) → Co(CO)4*", "rev-vdW-DF2": [-3.64, 0.0, 2.8, 3.7, 3.7], "r²SCAN+rVV10": [-3.48, 0.0, 3.7, 3.7, 3.7], "optB88-vdW": [-3.37, 0.0, 3.1, 3.7, 3.7], "RPBE": [-1.08, 0.0, 3.8, 3.7, 3.7]}, {"step": "Co(CO)4* → Co(CO)3* + CO*", "values": "as above"}, {"step": "Co(CO)3* → Co(CO)2* + CO*", "values": "as above"}, {"step": "Co(CO)2* → Co(CO)* + CO*", "values": "as above"}, {"step": "Co(CO)* → Co* + CO*", "values": "as above"}, {"step": "CO* → CO(g)", "times": "4", "values": "as above"}, {"step": "Co* → Co(s)", "values": "as above"}]}, "by_thermodynamics": {"about": "Each reactant's most favourable overall reaction by itself or with the film, whatever its rate, among the calculated solids and this network's gases, by rev-vdW-DF2's free energy at 300 °C.", "Co2(CO)8": {"reaction": "Co(CO)4(g) → Co(s) + 2 C(s) + 2 CO2(g)", "electronic energy, and free energy at 200, 300 and 400 °C with each gas at 1 bar, in eV": {"rev-vdW-DF2": [-2.71, -2.78, -2.8, -2.82], "r²SCAN+rVV10": [-2.86, -2.93, -2.95, -2.97], "optB88-vdW": [-2.55, -2.62, -2.65, -2.67], "RPBE": [-2.08, -2.15, -2.17, -2.19]}, "agreement": "The functionals agree on the sign at 300 °C, where they differ by up to 0.78 eV, or 30% of its mean size."}, "CH3CH(CH3)OH": {"reaction": "CH3CH(CH3)OH(g) → 1/2 C(s) + 1/2 CO2(g) + 2 CH4(g)", "electronic energy, and free energy at 200, 300 and 400 °C with each gas at 1 bar, in eV": {"rev-vdW-DF2": [-0.65, -1.7, -1.89, -2.07], "r²SCAN+rVV10": [-0.63, -1.68, -1.87, -2.05], "optB88-vdW": [-0.7, -1.75, -1.94, -2.12], "RPBE": [-0.94, -1.99, -2.18, -2.36]}, "agreement": "The functionals agree on the sign at 300 °C, where they differ by up to 0.31 eV, or 16% of its mean size."}}, "decomposition_in_the_gas": {"method": "Single points in Gaussian bases in our DFT code, on PBE0-D3(BJ) structures, for the single steps that a search with the learned potential OrbMol-v2 found likeliest. Saddles have transition-state theory's rates, and bonds that break without one a ceiling, from rejoining at every collision. The rates are for 10 Pa of the vapour in 100 Pa of N2, and are forward ones alone, so less is lost where the products rejoin. Surfaces, chains and routes of several steps aren't counted, and can be far faster. Against 5 measured rates of silanes' and aluminium alkyls' eliminations at high pressure, the rates were off by a mean factor of 18.1 in ωB97M-V, 19.8 in PBE0-D3(BJ) and 86.0 in r²SCAN-D4. As free-energy barriers, in ωB97M-V, 8 differences between them of over 0.2 eV (0.68 on average) were 29% off, and 100% had the right sign. So ωB97M-V missed our pass mark (tenfold, with differences under 50% off and 85% right in sign). No transition metal's rate was checked, nor the slowing at low pressure. These rates aren't in the simulation.", "Co2(CO)8": {"fastest_at_400_°C": "Co(CO)4 → Co(CO)3 + CO", "doubts": ["Some of these results are doubtful; see the notes after them."], "log10 of a ceiling on the calculated channels' forward rate per second at 200, 300 and 400 °C": {"ωB97M-V": [3.9, 5.0, 5.7], "PBE0-D3(BJ)": [2.6, 4.2, 5.1], "r²SCAN-D4": [4.0, 2.8, 4.0], "ωB97M(2)": [-4.2, -0.1, 2.8], "CCSD(T)": [4.8, 3.4, 4.5]}, "note": "The rate also counts the bridged molecule's own channels, which fade as it splits, so it can fall with temperature.", "notes_on_the_results": {"doubts": ["ωB97M-V's energy of Co(CO)4 → Co(CO)3 + CO is 36 kJ/mol below CCSD(T)'s 147 (both electronic), so the main value is unsure.", "The energy of Co(CO)4 → Co(CO)3 + CO by ωB97M(2) lies 40 kJ/mol outside the other functionals' 111 to 160 (all electronic). Either side may be wrong."]}}, "CH3CH(CH3)OH": {"fastest_at_400_°C": "CH3CH(CH3)OH → CH3CHCH2 + H2O", "log10 of the calculated channels' forward rate per second at 200, 300 and 400 °C": {"ωB97M-V": [-16.1, -10.9, -7.3], "PBE0-D3(BJ)": [-15.7, -10.5, -6.9], "r²SCAN-D4": [-14.0, -9.2, -5.6], "ωB97M(2)": [-16.6, -11.3, -7.6], "CCSD(T)": [-16.9, -11.6, -7.8]}}}}, "simulated_growth": {"about": "Simulated every 25 °C. Growth is the metal's atoms a nm² in the last cycle, and counts from 0.15. It's unlimited, as in chemical vapour deposition, if it's over 30 or if a dose of the precursor by itself still deposits over a quarter as much after 200 to 1,900 s of it, on the shared steps, which lack any traps or routes that this cycle's add. That deposit may then still be changing, by tenfold or more. What one reactant deposits otherwise is named at about that share, and etching is a net loss of the metal. Such rates assume an endless supply of gas. Self-limited growth needn't be saturated, since the cycle may clear the residues that stop a reactant by itself. A window is where growth is self-limited, the metal's share of the deposit is within 9 at.% of the film's, the precursor doesn't go on depositing with its residues, and no foreign solid is named. One is named only if it's favoured at the end of every dose (in unlimited growth, of the precursor's), among the elements and the incomplete set of compounds, nearly all binary, that were calculated. The face also has to hold over one atom a nm² of each of its foreign elements, even if only in whole ligands, so a solid may be favoured within a window too. Of several, the one that gains most for each of its atoms is named, though another may be more stable. All four functionals put every checked deposition from a halide, a carbonyl or RuO4 too far uphill, by about half of its enthalpy's mean size, so a lack of growth, or etching, may be false even where they agree.", "doubt": "With no Hubbard U, rev-vdW-DF2 forms CoO from its elements with a static energy of -1.58 eV, 32% less in size than r²SCAN+rVV10's -2.33, so it may miss an oxide. The precursor's carbon has no sink in the model's main runs, so any that stays shuts the face, and limits the growth by assumption. A lack of deposition by the precursor alone, or a window's upper end, is therefore no sign that it's stable. In the other limit, if its carbon can also become graphite with no barrier, which may be too easy, the precursor alone first goes on depositing at 50 °C in rev-vdW-DF2. Only bare C atoms and chains become graphite, so any other fragments can jam the face, and delay that by over 100 K. Near or below the simulated amounts of C*, DFT's layers rebuild the face or react, so their saturation is unsure, and a real face may go on reacting.", "rev-vdW-DF2": {"outcomes": {"50 to 650 °C": "unlimited growth, with solid C favoured"}, "°C": [100, 150, 200, 250, 300, 350, 400], "Co in a cycle": [28, 1100, 16000, 67000, 170000, 160000, 160000], "Co from the precursor alone, with no sink for its carbon": [28, 1100, 19000, 160000, 170000, 160000, 160000], "Co from the precursor alone, if its residues can form solids, and its carbon graphite, with no barrier": [28, 1100, 19000, 160000, 170000, 160000, 160000], "still_changing_in_the_last_cycle": "225 to 250 °C", "C left in broken ligands by its first dose": [0, 0, 0, 0, 0, 0, 0]}, "r²SCAN+rVV10": {"outcomes": {"50 °C": "unlimited growth", "75 to 650 °C": "unlimited growth, with solid C favoured"}, "°C": [100, 150, 200, 250, 300, 350, 400], "Co in a cycle": [72, 2600, 32000, 140000, 170000, 160000, 160000], "Co from the precursor alone, with no sink for its carbon": [72, 2600, 39000, 170000, 170000, 160000, 160000], "Co from the precursor alone, if its residues can form solids, and its carbon graphite, with no barrier": [72, 2600, 39000, 170000, 170000, 160000, 160000], "C left in broken ligands by its first dose": [0, 0, 0, 0, 0, 0, 0]}, "optB88-vdW": {"outcomes": {"50 to 650 °C": "unlimited growth, with solid C favoured"}, "°C": [100, 150, 200, 250, 300, 350, 400], "Co in a cycle": [90, 2900, 34000, 110000, 170000, 160000, 160000], "Co from the precursor alone, with no sink for its carbon": [90, 3000, 46000, 190000, 170000, 160000, 160000], "Co from the precursor alone, if its residues can form solids, and its carbon graphite, with no barrier": [90, 3000, 46000, 190000, 170000, 160000, 160000], "C left in broken ligands by its first dose": [0, 0, 0, 0, 0, 0, 0]}, "RPBE": {"outcomes": {"50 to 650 °C": "unlimited growth"}, "°C": [100, 150, 200, 250, 300, 350, 400], "Co in a cycle": [2300, 23000, 110000, 160000, 170000, 160000, 140000], "Co from the precursor alone, with no sink for its carbon": [2300, 23000, 110000, 160000, 170000, 160000, 140000], "Co from the precursor alone, if its residues can form solids, and its carbon graphite, with no barrier": [2300, 23000, 110000, 160000, 170000, 160000, 140000], "C left in broken ligands by its first dose": [0, 0, 0, 0, 0, 0, 0]}, "rev-vdW-DF2, if every adsorbate crowds every other": {"50 °C": "unlimited growth", "75 to 650 °C": "unlimited growth, with solid C favoured"}}, "one_simulated_cycle": {"about": "Cycle 59 of rev-vdW-DF2's simulation at 50 °C, on each nm². Only the largest amounts are given.", "doses": [{"dose": "Co2(CO)8", "gases_given_off_less_taken_up": {"CO(g)": 1.1, "Co2(CO)8(g)": -0.13}, "left_after_its_purge": {"CO*": 9.4}}, {"dose": "CH3CH(CH3)OH", "gases_given_off_less_taken_up": {}, "left_after_its_purge": {"CO*": 9.4}}]}, "simulated_window_up_to_400_°C": {"rev-vdW-DF2": "none", "r²SCAN+rVV10": "none", "optB88-vdW": "none", "RPBE": "none", "agreement": "No functional has one.", "rev-vdW-DF2, if every adsorbate crowds every other": "none"}}